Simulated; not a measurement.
{"step": "HCOOH* → HCOO* + H*", "covered_by": "(Cp)*, 2 in the cell, or 1.3 a nm²", "abbreviations": {"Cp": "cyclopentadienyl, C5H5"}, "face": "Rh(111)", "about": "Part of a network of reactions for the thermal atomic layer deposition of Rh on itself. The slab was cut from the crystal at rev-vdW-DF2's lattice (a = 3.811 Å), and is 6.6 Å thick, with its lowest 50% of atoms held. In rev-vdW-DF2's tests of this slab with Cl, CO and an adatom, a finer k-mesh than the energies' moved an energy of adsorption by up to 0.01 eV (0.6%), a wider cell (where the site was the same) by 0.04 eV (2.1%), and more held layers by 0.06 eV (3.0%), where the percentages are of those energies' mean size. The clean slab has no moment in rev-vdW-DF2, but r²SCAN+rVV10 has a magnetic state that is 3 meV an atom lower, which isn't used.", "method": "Plane-wave PAW DFT in our DFT code. rev-vdW-DF2 made the structures and vibrations, from starts that learned potentials proposed, and r²SCAN+rVV10, optB88-vdW and RPBE are single points on those structures. optB88-vdW is close kin to rev-vdW-DF2, so their agreement shows little. RPBE has no dispersion, so it binds large fragments too weakly, to the slab and to each other. A star marks what is adsorbed. Energies are electronic, with no zero-point energy unless they say so. PET-MAD ran with D3 dispersion. The slab is Rh100, with its lowest 50 atoms held, in a cell of 1.57 nm² by 25 Å, with a dipole correction. Its k-mesh is 2×2 shifted for structures and 3×3 for energies, which are extrapolated from a Gaussian smearing of 0.2 eV. Each energy had a search for lower electronic states. rev-vdW-DF2's also tested for a magnet, and the other methods have spin only where it found one. In a bond or a structure the slab's atoms are marked (s) and the layer's (l), and z is from the slab's highest atom under the layer alone. Atoms count as bonded within 1.22 times the sum of their covalent radii plus 0.1 Å, and hollows of different stacking aren't told apart. Wavenumbers are with the slab held still, so by the reduced mass the stretch of a bond to one of its atoms is too low, by up to about half where that atom is much the lighter. The layer is held still too, so the stretch of a heavy atom's bond to one of its light atoms can be several times too low. The layer's copies are spectators, and whatever the equation names is added to them. Every structure has that same count, which stay whole on the slab but are arranged anew, and its energy is taken against the layer alone, as its own search arranged it, which needn't be the lowest way. What is added can squeeze the spectators into the rest of a small cell, which can cost more than on a wide face at this coverage. Only a metal atom that is added, bare or in a complex, may bond to spectators, and not if one of its ligands is their like. Any other bond to one counts as another species, and so as another step. Whether such a layer would form, or last at a process's temperature, isn't tested here. Each reactant and product is at its lowest found, in a cell of its own with the whole layer.", "the_layer_alone_in_rev-vdW-DF2": {"copies_by_their_bonds": {"C to 1 Rh (×5)": 2}}, "search": "The learned potential PET-MAD began 18 scans and 40 guesses with the bonds half made, tried tops in 64 further arrangements of the spectators, and refined the lowest. DFT tried 3 of its lowest paths, and a lower one may exist. Moves between sites, of the spectators too, are taken to be faster than the step.", "known_errors": ["Against 15 barriers of small molecules on Ru, Rh, Ir and NiAl, derived from measurements (three are those of functionals that match molecular beams, one of them RPBE), the mean absolute error was 0.41 eV (46% of the mean size) in rev-vdW-DF2, 0.50 (55%) in r²SCAN+rVV10, 0.35 (39%) in optB88-vdW and 0.16 (18%) in RPBE. On average rev-vdW-DF2 put the 7 from the gas 0.56 eV (77%) too low, the 5 splittings on the surface 0.29 eV (31%) too low and the 3 recombinations 0.28 eV (22%) too high. In rev-vdW-DF2, 29 differences between them of over 0.2 eV (0.87 on average) were 58% off, and 86% had the right sign. So rev-vdW-DF2 missed our pass mark (0.2 eV and 25%, with differences under 50% off and 85% right in sign). RPBE met it. Trends between faces are barely tested. No measured case had a halogen, a precursor or a large ligand, or was on Mo or a silicide.", "That check is of clean faces. Among spectators only two values were checked, water's binding among O on Ru and CO's barrier to burning among O on Rh (with 0.44 of a layer, against the measured 0.5), and the mean absolute error was 0.18 eV (20% of the mean size) in rev-vdW-DF2, 0.33 (37%) in r²SCAN+rVV10, 0.18 (21%) in optB88-vdW and 0.27 (30%) in RPBE. These are too few for a pass.", "A lower arrangement may exist. A fragment that is no step's reactant has seldom had such a start.", "Of 161 random states and tops on covered faces, a search twice as long from another seed found one lower by over 0.1 eV for 29 (18%), by 1.12 eV at most, and only a higher one for 25. It found one for 1 of the 2 that had none.", "In 14 random cases with no spin in the narrower cells, VASP's r²SCAN+rVV10 gave the saddles' heights over their two ends within 0.008 eV of this program's on average (1.0% of their mean size), and 0.04 eV at worst."], "outcome": "The top is a saddle that was converged on DFT's forces, with a negative curvature along its mode. DFT relaxations from its two sides gave the structures before and after it. Those could stop at 0.05 eV/Å, so either may be a shelf and no true minimum.", "top_above_the_reactants_eV": {"covered": {"rev-vdW-DF2": 0.24, "r²SCAN+rVV10": 0.24, "optB88-vdW": 0.25, "RPBE": 0.43, "range": "0.19 eV, 66% of their mean size (0.01 eV without RPBE)"}, "clean": {"rev-vdW-DF2": 0.4, "r²SCAN+rVV10": 0.4, "optB88-vdW": 0.41, "RPBE": 0.46}}, "top_above_the_free_molecule_eV": {"covered": {"rev-vdW-DF2": -0.45, "r²SCAN+rVV10": -0.63, "optB88-vdW": -0.49, "RPBE": 0.4, "range": "1.03 eV, 209% of their mean size (0.18 eV without RPBE)", "signs": "differ, but only by RPBE's"}, "clean": {"rev-vdW-DF2": -0.34, "r²SCAN+rVV10": -0.53, "optB88-vdW": -0.36, "RPBE": 0.38}}, "top_above_the_products_eV": {"covered": {"rev-vdW-DF2": 1.04, "r²SCAN+rVV10": 1.21, "optB88-vdW": 1.04, "RPBE": 0.92, "range": "0.29 eV, 28% of their mean size (0.17 eV without RPBE)"}, "clean": {"rev-vdW-DF2": 1.02, "r²SCAN+rVV10": 1.19, "optB88-vdW": 1.02, "RPBE": 0.88}}, "reaction_energy_eV": {"covered": {"rev-vdW-DF2": -0.8, "r²SCAN+rVV10": -0.97, "optB88-vdW": -0.79, "RPBE": -0.5, "range": "0.47 eV, 61% of their mean size (0.18 eV without RPBE)", "signs": "agree"}, "clean": {"rev-vdW-DF2": -0.62, "r²SCAN+rVV10": -0.79, "optB88-vdW": -0.61, "RPBE": -0.42}}, "rise_of_the_top_from_the_clean_face_eV": {"rev-vdW-DF2": -0.11, "r²SCAN+rVV10": -0.1, "optB88-vdW": -0.12, "RPBE": 0.02, "range": "0.14 eV, of values near zero (0.02 eV without RPBE)", "signs": "too near zero to tell"}, "rates": {"about": "By transition-state theory, at kT/h over the highest in free energy of the top and the two sides, with no tunnelling, diffusion or count of equivalent paths. Where two fragments meet, a constant is per site, and is to be multiplied by both coverages. The adsorbate's atoms vibrate harmonically on a rigid slab, with imaginary modes and those under 50 cm⁻¹ raised to that, which understates the entropy of what is loosely bound. They leave out the layer's own vibrations and the entropy of its arrangements.", "°C": [200, 300, 400], "forward": {"rev-vdW-DF2_zero_point_change_to_the_top_eV": -0.19, "rev-vdW-DF2_prefactor_over_the_top_at_300_°C_per_s": "2.8e+12", "log10_rate_constant_per_s": {"rev-vdW-DF2": [11.8, 12.0, 12.1], "r²SCAN+rVV10": [11.9, 12.0, 12.2], "optB88-vdW": [11.7, 11.9, 12.1], "RPBE": [9.8, 10.4, 10.7], "range": [2.1, 1.6, 1.5], "range_without_RPBE": [0.2, 0.1, 0.1]}}, "backward": {"rev-vdW-DF2_zero_point_change_to_the_top_eV": -0.09, "rev-vdW-DF2_prefactor_over_the_top_at_300_°C_per_s": "2.5e+13", "log10_rate_constant_per_s": {"rev-vdW-DF2": [3.2, 5.1, 6.4], "r²SCAN+rVV10": [1.4, 3.5, 5.1], "optB88-vdW": [3.2, 5.0, 6.3], "RPBE": [4.4, 6.1, 7.2], "range": [3.0, 2.6, 2.1], "range_without_RPBE": [1.8, 1.6, 1.3]}}, "from_the_gas": {"about": "Of an ideal gas that is trapped at every collision, and then either leaves or takes this step, on 15 sites a nm². It assumes a free way to where the path begins, which may be a ready hole in the layer, so the real chance may be orders of magnitude lower.", "collisions_per_site_and_s_at_10_Pa": [12000.0, 11000.0, 10000.0], "log10_chance_per_collision_if_the_way_in_is_free": {"rev-vdW-DF2": [0.0, 0.0, -0.1], "r²SCAN+rVV10": [0.0, 0.0, 0.0], "optB88-vdW": [0.0, 0.0, 0.0], "RPBE": [-6.5, -6.0, -5.5], "range": [6.5, 6.0, 5.5], "range_without_RPBE": [0.0, 0.0, 0.1]}}}, "in_rev-vdW-DF2": {"apart": {"HCOOH*": "O to 1 Rh", "H*": "H to 3 Rh", "HCOO*": "O to 1 Rh (×2)"}, "along_the_path": {"before": {"eV_against_the_top_on_the_structures_mesh": -0.22, "parting_O4–H5_Å": 1.04, "bonded": "O to 1 Rh"}, "top": {"eV_against_the_top_on_the_structures_mesh": 0.0, "parting_O4–H5_Å": 1.42, "bonded": "O to 1 Rh; H to 2 Rh"}, "after": {"eV_against_the_top_on_the_structures_mesh": -0.82, "parting_O4–H5_Å": 3.14, "bonded": "O to 1 Rh (×2); H to 3 Rh"}}, "at_the_top": {"bonds_to_the_slab_Å": {"O1–Rh(s)": [2.12], "H5–Rh(s)": [1.89, 1.93]}, "own_bonds_Å": {"O1–C2": 1.26, "C2–H3": 1.11, "C2–O4": 1.27}, "bader_charge_e": -0.38, "bader_charges_e": {"O1": -1.1, "C2": 1.58, "H3": 0.06, "O4": -1.09, "H5": 0.17}, "work_function_eV": {"the_layer_alone": 4.38, "with_it": 4.34}, "wavenumbers_cm-1": "831i 81 89 128 238 295 308 489 648 823 968 1291 1322 1541 2895", "to_the_nearest_spectators_Å": ["O1–H(l) 2.40", "O4–H(l) 2.51"], "structure_Å": "O1 0.00 0.00 2.05; C2 -0.86 0.46 2.85; H3 -0.59 0.41 3.93; O4 -1.99 0.97 2.59; H5 -2.13 1.09 1.18; Rh(s) -0.18 -0.04 -0.06; Rh(s) -2.90 -0.06 -0.17; Rh(s) -1.55 2.30 -0.16; H(l) -0.03 -2.39 2.33; H(l) -4.48 0.62 2.44"}}, "notes": ["Some of the clean face's values are from a cell of another width."], "doubts": ["The barrier to getting through the layer from the gas has no estimate here, and may be what limits this step.", "Some of these results are doubtful; see the notes after them."], "notes_on_the_results": {"doubts": ["In rev-vdW-DF2 1 of 5 starts of HCOOH* on the clean face didn't stay as they were. The lowest of those became COOH* + H*, 0.43 eV below the given state, which may be short-lived."]}, "run_times": ["a search for a fragment's layers with the learned potential PET-MAD (160 atoms): 1,438 s on 16 vCPUs (AMD EPYC).", "anneals by molecular dynamics, and relaxations with a learned potential, and not DFT (120 atoms): 133 s on one shared H100.", "relaxations with a learned potential, and not DFT (120 atoms): 1 s on one shared H100.", "rev-vdW-DF2 relaxation of a slab in our DFT code, 4 runs (120 atoms): 124 to 197 s each on 16 vCPUs (AMD EPYC).", "rev-vdW-DF2 single point on a slab in our DFT code, with a search for lower electronic states, 3 runs (120 to 125 atoms): 139 to 1,795 s each on 16 vCPUs (AMD EPYC, Intel Xeon).", "a search for a fragment's poses with the learned potential PET-MAD (105 atoms): 525 s on 16 vCPUs (AMD EPYC).", "a search for a step's saddles with the learned potential PET-MAD, 2 runs (105 to 125 atoms): 1,208 to 2,251 s each on 16 vCPUs (AMD EPYC, Intel Xeon).", "a search for a fragment's poses among spectators with the learned potential PET-MAD (125 atoms): 620 s on 16 vCPUs (AMD EPYC).", "rev-vdW-DF2 search for a saddle and its ends in our DFT code, with the learned potential PET-MAD choosing the steps (125 atoms): 2,634 s on 16 vCPUs (Intel Xeon).", "r²SCAN+rVV10 single point on a slab in our DFT code, with a search for lower electronic states, 2 runs (120 to 125 atoms): 364 to 460 s each on 16 vCPUs (AMD EPYC).", "optB88-vdW single point on a slab in our DFT code, with a search for lower electronic states, 2 runs (120 to 125 atoms): 134 to 147 s each on 16 vCPUs (AMD EPYC).", "RPBE single point on a slab in our DFT code, with a search for lower electronic states, 2 runs (120 to 125 atoms): 84 to 183 s each on 16 vCPUs (AMD EPYC, Intel Xeon).", "rev-vdW-DF2 force constants of an adsorbate by finite differences in our DFT code (125 atoms): 2,043 s on 16 vCPUs (Intel Xeon)."]}